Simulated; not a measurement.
{"formula": "C9H7NO4Zn", "space_group": "C2/c", "property": "relaxed structure and formation energy", "method": {"name": "r²SCAN+rVV10", "program": "dft", "known_error": "On molecular and organic crystals with hydrogen in our tests, none with a Hubbard U, it put 14 formation energies 0.1 eV per atom below their measured enthalpies, and made volumes 5% too small, on average. Its competing phases and elements may have used one too. Put on one zero, their energies agreed within 0.13 meV per atom in nine of ten, but about one magnetic run in fifty ended in another state."}, "notes": ["The hull is built from a list of measured and predicted phases of these elements, in the same method. Most of those were relaxed by a learned potential and then loosely by DFT, which in a few left the potential's cell as it was.", "The formation energy leaves out zero-point energy, which matters with so much hydrogen.", "An organic compound can lie far above the hull and still keep, since its bonds change only over high barriers.", "The groups are judged by their atoms' distances, and leave out bonds to metals.", "A label such as H1 counts that element's sites, in the structure's order.", "The formation energy is relative to N₂ molecules, H₂ molecules, hcp Zn, graphite and O₂ molecules.", "Our list of phases has no other structure of this formula, so none was compared.", "The gap in r²SCAN+rVV10 is typically 20 to 30% too narrow, by our tests."], "structure": {"cell": {"a": 8.498, "b": 13.953, "c": 7.169, "beta": 112.53}, "sites": [["N", "4e", 0, 0.2316, 0.25], ["H", "4e", 0, 0.5061, 0.25], ["H", "8f", 0.1311, 0.2361, 0.8008], ["H", "8f", 0.1512, 0.3185, 0.6243], ["H", "8f", 0.2265, 0.165, 0.118], ["Zn", "4e", 0, 0.0846, 0.25], ["C", "4e", 0, 0.4284, 0.25], ["C", "8f", 0.1385, 0.2787, 0.2503], ["C", "8f", 0.1448, 0.3789, 0.2606], ["C", "8f", 0.1943, 0.0663, 0.7025], ["C", "8f", 0.2208, 0.2805, 0.7653], ["O", "8f", 0.0584, 0.097, 0.5719], ["O", "8f", 0.2093, 0.01, 0.304]], "relaxed_in": "r²SCAN+rVV10", "before_relaxation": {"source": "a measured one from the Crystallography Open Database", "space_group": "C2/c", "cell": {"a": 8.578, "b": 14.016, "c": 7.382, "beta": 112.18}, "sites": [["N", "4e", 0, 0.2306, 0.25], ["H", "4e", 0, 0.4934, 0.25], ["H", "8f", 0.1434, 0.2399, 0.7893], ["H", "8f", 0.1621, 0.3117, 0.6358], ["H", "8f", 0.2356, 0.1722, 0.1404], ["Zn", "4e", 0, 0.0816, 0.25], ["C", "4e", 0, 0.427, 0.25], ["C", "8f", 0.1382, 0.2779, 0.2536], ["C", "8f", 0.144, 0.3781, 0.264], ["C", "8f", 0.1949, 0.0676, 0.6979], ["C", "8f", 0.2202, 0.2806, 0.7589], ["O", "8f", 0.0625, 0.0969, 0.5672], ["O", "8f", 0.2075, 0.0068, 0.2999]]}}, "values": {"formation_energy_eV_per_atom": -0.466, "energy_above_hull_meV_per_atom": 161, "cohesive_energy_eV_per_atom": 5.18, "band_gap_eV": 3.63, "gap_is_direct": false, "least_direct_gap_eV": 3.71, "density_g_per_cm3": 2.19, "volume_Å3_per_atom": 8.92, "magnetic_order": "none", "covalent_groups_of_non_metals_per_formula_unit": {"C9H7NO4": 1}, "dimensions_of_bonding": 3, "is_polar": false, "nearest_neighbours_Å": {"H–C": 1.08, "C–O": 1.25, "N–C": 1.35, "C–C": 1.39, "Zn–O": 1.97}, "neighbours": {"N": "2 C at 1.35 Å (122° apart) and 1 Zn at 2.05 Å", "H1, H2, H3 and H4": "1 C at 1.08 to 1.09 Å", "Zn": "4 O (2 at 1.97 and 2 at 2.17 Å) and 1 N at 2.05 Å [ZnO₄N trigonal bipyramid]", "C1": "1 H at 1.08 Å and 2 C at 1.39 Å (C–C–C 120°)", "C2": "1 N at 1.35 Å and 2 C at 1.40 and 1.49 Å", "C3": "3 C (1 at 1.39, 1 at 1.40 and 1 at 1.50 Å)", "C4": "2 O at 1.25 and 1.27 Å (125° apart) and 1 C at 1.50 Å", "C5": "3 H (1 at 1.08 and 2 at 1.09 Å) and 1 C at 1.49 Å", "O1 and O2": "1 C at 1.25 to 1.27 Å and 1 Zn at 1.97 to 2.17 Å (C–O–Zn 117 to 122°)"}, "lowest_mixture_of_other_formulas": [{"formula": "(NH4)2CO3·H2O", "space_group": "Pnma", "share_of_atoms": 0.386, "formation_energy_eV_per_atom": -0.855, "structure_is_from": "OQMD"}, {"formula": "C", "share_of_atoms": 0.386}, {"formula": "H2O", "space_group": "R-3", "share_of_atoms": 0.136, "formation_energy_eV_per_atom": -1.067, "structure_is_from": "the Materials Project"}, {"formula": "ZnO", "space_group": "P6_3mc", "share_of_atoms": 0.091, "formation_energy_eV_per_atom": -1.665, "structure_is_from": "the Materials Project"}], "energy_above_that_mixture_meV_per_atom": 161}, "measured": ["Measured at an unlisted temperature: a = 8.578 Å, b = 14.016 Å, c = 7.382 Å and β = 112.18° (Zhang et al., Acta Crystallographica E, 2011; COD 2230939). The relaxed volume is 4.5% smaller. In the measured cell, the relaxed fractional coordinates put every atom but H within 0.06 Å of its measured place, and every H within 0.19 Å. A measured place of H is often rough, above all where it was found with X-rays, which hardly see H and put it too near the atom that it is bonded to.", "Measured: volume 9.34 Å³/atom (293 K, diffraction)."], "notes_on_the_results": {"notes": ["DFT reaches this structure both by itself and after a learned potential has taken the relaxation's first steps. No distortion of lower symmetry was looked for, except any that an order of spins or orbitals brings, so the crystal may be unstable against one.", "No moments survive from a start with parallel spins.", "The band gap is indirect, from a point near k = (0.41, 0, −0.38) to the zone-boundary point k = (0, 1, 0). The least direct gap lies at a point near k = (0.23, 0, −0.25). Here k is in the reciprocal axes of the conventional cell."]}, "run_times": {"relaxation_and_ground_state": ["The learned potential PET-MAD, first guess at the structure, which DFT may not use (44 atoms): 26 s on 4 vCPUs (AMD EPYC).", "r²SCAN+rVV10 single point, 3 runs (44 atoms): from 10 s (3×3×3 k-mesh, spin-polarised) to 14 s (120 k-points) on 16 vCPUs (AMD EPYC), summing to 35 s.", "r²SCAN+rVV10 relaxation, 2 runs (44 atoms): 11 s (3×3×3 k-mesh, 9 steps) and 13 s (20 k-points, 8 steps) on 16 vCPUs (AMD EPYC).", "r²SCAN+rVV10 single point with band energies, 2 runs (44 atoms, 24 k-points): 8 s (bands at 38 k-points) and 15 s (bands at 81 k-points) on 16 vCPUs (AMD EPYC).", "Together these used 24 vCPU-minutes."]}}